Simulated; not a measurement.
{"formula": "Pt15ZnSn4", "space_group": "P4/mmm", "property": "orbital make-up of the electronic states", "method": {"name": "r²SCAN, with Löwdin's projections of the states", "program": "our DFT code", "known_error": "In our tests on 61 crystals, our DFT code and VASP agreed within 0.05 eV on a centre and 1 point on a share nine times in ten, but another choice of orbitals often changes a share by 10 to 60% of itself, and typically moves a centre by 0.1 eV, or by 0.3 for an early metal's d and 0.7 for a metal's p."}, "notes": ["Our DFT code projects the states on free atoms' orbitals, made orthogonal by Löwdin's method, and our own script averages over energy, so counts and shares are approximate.", "A shell's centre is the mean energy of the middle 80% of its filled states, over all its element's atoms, and its marks are the means around their 10% and 90% points. Its count includes its share of the bonds, so a formally empty shell has one too.", "In our tests against measurement (in arXiv:1505.05245 and arXiv:2007.11150), r²SCAN put the d states of Zn and Cd 1.6 to 3.2 eV too high.", "Energies are from the Fermi level, and states are counted down to −12 eV, or −17 for Zn 3d, Sn 5s and Sn 5p. A shell may have gaps between its marks, so its centre is a mean and needn't be a level. Weight in a distant band can pull a mark far out, and the centre too.", "Densities of states are of both spins, and are converged to about 5%, except beside narrow peaks and in dips. Those at the Fermi level are averaged over about 0.1 eV, so beside a steep edge they take in its tail.", "The rest of the states lies in shells that aren't named, such as most elements' outer s, or in no orbital, as between the atoms. Most metals' empty p shells aren't projected on, so their neighbours' counts and shares take in part of that weight.", "These states are calculated without spin–orbit coupling, which would split Pt 5d and Sn 5p."], "structure": {"cell": {"a": 3.999, "c": 19.995}, "sites": [["Pt", "1a", 0, 0, 0], ["Pt", "2e", 0, 0.5, 0.5], ["Pt", "2g", 0, 0, 0.1974], ["Pt", "2g", 0, 0, 0.3991], ["Pt", "4i", 0, 0.5, 0.0941], ["Pt", "4i", 0, 0.5, 0.2974], ["Zn", "1c", 0.5, 0.5, 0], ["Sn", "2h", 0.5, 0.5, 0.1923], ["Sn", "2h", 0.5, 0.5, 0.3976]], "relaxed_in": "r²SCAN", "starting_structure": "a guess, made by putting other elements into another crystal's structure, and relaxing or resizing it with learned potentials"}, "values": {"filled_shells": {"Pt 5d": {"electrons_per_atom": 9.0, "centre_eV": -3.36, "lower_mark_eV": -5.9, "upper_mark_eV": -1.1}, "Zn 3d": {"electrons_per_atom": 10.0, "centre_eV": -6.96, "lower_mark_eV": -7.3, "upper_mark_eV": -5.7}, "Sn 5s": {"electrons_per_atom": 1.4, "centre_eV": -8.05, "lower_mark_eV": -10.7, "upper_mark_eV": -1.0}, "Sn 5p": {"electrons_per_atom": 2.5, "centre_eV": -5.32, "lower_mark_eV": -7.7, "upper_mark_eV": -2.1}}, "states_at_the_fermi_level_per_eV_per_atom": 0.43, "mean_states_per_eV_per_atom_in_ranges_from_the_fermi_level": {"−1.5 to 0 eV": 0.83, "−0.3 to 0 eV": 0.6, "0 to 0.3 eV": 0.32, "0 to 1.5 eV": 0.35}, "shares_at_the_fermi_level_percent": {"Pt 5d": 96, "Sn 5p": 1, "the rest": 2}, "states_at_the_fermi_level_per_eV_per_atom_of_its_element": {"Pt 5d": 0.55, "Zn 3d": 0.003, "Sn 5s": 0.007, "Sn 5p": 0.025}}, "ground_state": {"method": "r²SCAN", "program": "our DFT code", "energy_above_hull_meV_per_atom": 0, "magnetic_order": "none"}, "notes_on_the_results": {"notes": ["Within 1.5 eV of the Fermi level the density of states, per eV and atom and averaged over about 0.1 eV, is highest (1.33) at −1.45 eV. Within 1.5 eV of the Fermi level it is lowest (0.12) at +0.55 eV."]}, "run_times": {"this_property": ["Our DFT code, r²SCAN single point with density of states (20 atoms, 243 k-points, 1,156-point k-mesh for the density of states): 36 s on 16 vCPUs (AMD EPYC)."]}}